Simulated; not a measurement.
{"formula": "Cs2LaTa6O3Br15", "space_group": "P-31c", "property": "spin–orbit splittings at the band edges", "method": {"name": "r²SCAN with spin–orbit coupling", "program": "dft", "known_error": "In our tests on 11 semiconductors with no atom heavier than tellurium, r²SCAN's split-off energies were typically 5% under the measured ones (in Carrier and Wei, arXiv:cond-mat/0403409), while its gaps are usually too narrow, and its spin splittings have had only one test against measurement (Sakano et al., arXiv:1205.3005)."}, "notes": ["The bands, and so the gap, were made self-consistent with spin–orbit coupling, with no atom moved.", "The crystal has an inversion, which with time reversal keeps every level twofold, so no band's spins are split.", "The remaining notes are on the crystal's structure and ground state.", "The gap of a halide in r²SCAN+rVV10 is typically 25 to 35% too narrow, by our tests.", "With spin–orbit coupling a gap in r²SCAN+rVV10 is usually too narrow, so it needn't be nearer the real one than the gap without."], "caution": "The crystal's structure or ground state is in some doubt; see the notes after the results.", "structure": {"cell": {"a": 9.525, "c": 17.85}, "sites": [["Cs", "4f", "1/3", "2/3", 0.5492], ["La", "2c", "1/3", "2/3", 0.25], ["Ta", "12i", 0.0164, 0.1888, 0.1855], ["O", "6h", 0.1801, 0.8199, 0.25], ["Br", "6h", 0.7856, 0.2144, 0.25], ["Br", "12i", 0.019, 0.2237, 0.9156], ["Br", "12i", 0.075, 0.4715, 0.1161]], "relaxed_in": "r²SCAN+rVV10", "starting_structure": "a calculated one from the Materials Project"}, "values": {"r²SCAN_gap_without_the_coupling_eV": 1.47, "r²SCAN_gap_with_the_coupling_eV": 1.34, "valence_top_at": "K", "conduction_bottom_at": "Γ", "valence_spin_splitting_meV": 0, "valence_spin_splitting_coefficient_α_eV_Å": 0, "conduction_spin_splitting_meV": 0, "conduction_spin_splitting_coefficient_α_eV_Å": 0}, "ground_state": {"method": "r²SCAN+rVV10", "program": "dft", "energy_above_hull_meV_per_atom": 0, "magnetic_order": "none"}, "notes_on_the_results": {"notes": ["Without the coupling, the valence edge at M has three levels within 80 meV. With it, the second pair of levels there lies 45 meV lower than the first, and the third 236 meV lower. The closest fit to one threefold level has a split-off energy of 206 meV. That doesn't count as a value, since without the coupling another level lies only 39 meV beyond them, and may be among those pairs.", "Without the coupling, the conduction edge isn't a threefold level that lies clear of the other bands, so it gets no split-off energy.", "The remaining notes are on the crystal's structure and ground state.", "The ground state's band edges weren't searched for again with spin–orbit coupling, so its gap with that may be too wide."]}, "run_times": {"this_property": ["r²SCAN single point, 2 runs (54 atoms): 10 s (12 k-points) and 18 s (48 k-points) on 16 vCPUs (AMD EPYC).", "r²SCAN single point with band energies, 2 runs (54 atoms, 12 k-points): 10 s (bands at 9 k-points) and 15 s (bands at 18 k-points) on 16 vCPUs (AMD EPYC).", "r²SCAN+SOC single point with band energies (54 atoms, 12 k-points, with a search for the band edges over many further k-points): 64 s on 16 vCPUs (AMD EPYC).", "Together these used 31 vCPU-minutes."]}}